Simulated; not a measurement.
{"formula": "SrSnO3", "space_group": "Pnma", "property": "self-trapping of a carrier as a small polaron", "of": {"carrier": "electron"}, "method": {"name": "r²SCAN supercell at one k-point, searched from several distortions in PBEsol, with the carrier's self-interaction avoided by taking its energy from an orbital of the distorted, neutral cell and its forces from a run with a twentieth of it", "program": "VASP 6.6.1, with our DFT code for the permittivities", "known_error": "In 34 cases in oxides and halides, of which only three were free holes, it agreed with measurement on whether a carrier traps itself."}, "notes": ["A starting distortion around a single atom was calculated for Sn, and for no other element.", "The values leave out spin–orbit coupling.", "The remaining notes are on the crystal's structure and ground state.", "The gap in r²SCAN is typically 20 to 30% too narrow, by our tests."], "structure": {"cell": {"a": 5.73, "b": 8.087, "c": 5.721}, "sites": [["Sr", "4c", 0.0268, 0.25, 0.4944], ["Sn", "4a", 0, 0, 0], ["O", "4c", 0.4865, 0.25, 0.5673], ["O", "8d", 0.2178, 0.5354, 0.7174]], "relaxed_in": "r²SCAN", "starting_structure": "a measured one from the Crystallography Open Database"}, "values": {"trapping_energy_eV": 0.0}, "ground_state": {"method": "r²SCAN", "program": "our DFT code", "energy_above_hull_meV_per_atom": 0, "magnetic_order": "none"}, "notes_on_the_results": {"notes": ["The supercell has 80 atoms, and its images lie 11.4 Å apart. In that cell, at one mean-value k-point, away from Γ, VASP relaxed two starting distortions with PBEsol, in which none bound the electron, and then the likeliest of them with r²SCAN. In r²SCAN, at that k-point, the undistorted cell's lowest empty orbital is 56% on Sn and 42% on O, counting only what lies within spheres about the atoms, which would miss much of it if it is s-like.", "No self-trapped electron was found. From the likeliest starting structure it spread too far to count as localised in both functionals, even when the forces that it exerts on the atoms were artificially increased. So the trapping energy is given as 0. A large polaron, wider than the cell, isn't ruled out."]}, "run_times": {"this_property": ["Our DFT code, r²SCAN single point (20 atoms, 36 k-points): 25 s on 4 vCPUs (Intel Xeon Platinum 8259CL).", "Our DFT code, r²SCAN DFPT Γ-point phonons, permittivity and Born charges with their ground state (20 atoms, 72 k-points, further k-points of its own for the field's response): 73 s on 16 vCPUs (Intel Xeon).", "pydefect, finite-size charge corrections: 2 s on 4 vCPUs (Intel Xeon)."]}}